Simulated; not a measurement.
{"title": "The residual resistivity of NiAl (CsCl type) with N between the sites, 2.8 for each 100 of all its sites", "composition, at.%": {"Ni": 48.6, "Al": 48.6, "N": 2.8}, "the perfect crystal": "NiAl (CsCl type), Pm-3m (221)", "series": ["The residual resistivity of NiAl (CsCl type) with N between the sites", "The residual resistivity of NiAl (CsCl type) with defects, about 3 for each 100 of all the crystal's sites", "The residual resistivity of conductors with N between the sites, about 3 for each 100 of all the crystal's sites"], "method": "The Kubo–Greenwood formula, summed by our own script on the levels and velocities of plane-wave PAW DFT in VASP 6.6.1, in r²SCAN, PBEsol and LDA, all on structures that PBEsol relaxed at 520 eV on 2×2×2 k-points. Each method has one self-consistent run on each cell, on 8 other inequivalent k-points, at 400 eV, with a Gaussian smearing of 0.1 eV and the PBE PAW datasets N, Al and Ni. These cells have no spin, since PBEsol, begun with parallel moments, had kept none over 0.15 μB by the end of its relaxation, though its iterations can lose weak ones. A periodic cell conducts perfectly by itself, so each one's conductivity, as a mean over directions, was summed with an added scattering rate η of 0.1 to 0.5 eV (a Lorentzian's half width), and fitted to 1/(ρ + aη) + cη. The result is the cells' mean ρ, and the extrapolation is our own. The atoms are at rest, so it leaves out phonons, as well as grain boundaries, surfaces, spin–orbit coupling and localisation beyond the cell.", "structures found by": "Three supercells of different shapes each had 106 Ni and 106 Al sites. In each, 6 N atoms were put at random, but at least 2.45 Å apart, on images of one place. That place is the lowest that the learned potential PET-MAD found for a lone one, by relaxing it from 4 holes and points between neighbours. Each cell was shaken and relaxed on PET-MAD, and PBEsol then relaxed its atoms and its cell. The disorder is frozen in, and wasn't annealed. We didn't calculate whether the crystal would hold so much, or would hold it in this form, so a real film may instead have other defects, clusters or a second phase.", "our tests": "We compared about 680 of our results with about 3 defects for each 100 sites, in PBEsol, with the dilute limit by another method and program, which they needn't match exactly. In hosts with ample carriers, about 530 defects with no spin gave a median of 0.99 times that limit, with four fifths between 0.78 and 1.22 times, and all between 0.3 and 2.5. Another 70 weak scatterers, whose limit is under 5 µΩ·cm, gave 0.8 to 2.3 times, and 34 that were run with spin 0.2 to 1.9. In semimetals and other hosts with few carriers, 46 gave 0.1 to 3.3 times. That leaves out the cases that we call unresolved and ten whose guests lay in another place, and no larger amount was compared. The functionals share these errors, so their spread is no bound on them.", "lab check": "This method narrowly passed its lab check on crystals. r²SCAN (or PBEsol, for three with moments) was off by a factor of 1.32 on average, where our limit for passing is 1.35, against the measured residual resistivities of 21 crystals with 2 to 26% of vacancies or solutes. It gave 0.6 to 1.3 times the measured value, but 3.5 times for one nitride whose perfect crystal is unstable. It put in the right order all ten pairs that differ only in amount, and whose measured values differ by over 20%. None had interstitials or exchanged atoms, and none was of NiAl, TiN, Ru, Mo, Rh or Ir.", "results": {"r²SCAN": {"the residual resistivity, in µΩ·cm": 39.9, "the same from each cell alone, µΩ·cm": [40.6, 39.2, 39.9], "the same from η of 0.2 to 0.6 eV, µΩ·cm": 41.7, "the same for the perfect crystal, which should give zero, µΩ·cm": 0.3, "states at the Fermi level, per eV and atom": 0.37, "the perfect crystal's states there": 0.38}, "PBEsol": {"the residual resistivity, in µΩ·cm": 39.4, "the same from each cell alone, µΩ·cm": [39.2, 38.6, 40.3], "the same from η of 0.2 to 0.6 eV, µΩ·cm": 41.1, "the same for the perfect crystal, which should give zero, µΩ·cm": 0.3, "states at the Fermi level, per eV and atom": 0.38, "the perfect crystal's states there": 0.39}, "LDA": {"the residual resistivity, in µΩ·cm": 39.0, "the same from each cell alone, µΩ·cm": [38.3, 38.2, 40.4], "the same from η of 0.2 to 0.6 eV, µΩ·cm": 40.7, "the same for the perfect crystal, which should give zero, µΩ·cm": 0.3, "states at the Fermi level, per eV and atom": 0.37, "the perfect crystal's states there": 0.39}}, "the methods' range, as % of their mean": 2, "the resistivity over the number of defects for each 100 of all the sites, µΩ·cm": {"r²SCAN": 14, "PBEsol": 14, "LDA": 14}, "each element's rough share of the states at the Fermi level within the atoms' spheres, in r²SCAN, %": {"Ni": 90, "Al": 8, "N": 1}, "the relaxed cells, in PBEsol": {"density, g/cm³": 6.0, "the perfect crystal's density, g/cm³": 6.09, "swelling over the perfect crystal with as many sites, % by volume (unsure by 0.5 points or more)": 2.4, "a guest's mean number of host atoms within 1.25 times its distance from the second nearest": {"Al": 4.0, "Ni": 2.0}, "the largest principal strain of any cell against the perfect crystal, at equal volumes, % (unsure by up to 2 points)": 0.7, "rms move of the atoms from their sites, Å": 0.12, "shortest and typical distance from an atom of the first element to the nearest of the second, Å": {"N–N": [3.16, 4.7], "N–Al": [1.91, 1.95], "N–Ni": [1.85, 1.85], "Al–Al": [2.75, 2.81], "Al–Ni": [2.28, 2.45], "Ni–Ni": [2.47, 2.81]}}, "the first cell": {"vectors, Å": [[-0.007, -11.534, 5.747], [2.879, -5.758, -11.479], [14.472, 2.896, 2.881]], "atoms, Å": [["N", 14.5, -4.35, 2.69], ["N", 15.86, -5.69, 0.18], ["N", 5.66, -11.53, 4.3], ["N", 14.52, -8.59, 7.18], ["N", 10.15, -0.02, -0.02], ["N", 7.24, -14.41, -2.84], ["Al", 4.34, -10.11, -7.14], ["Al", 4.28, -15.86, -4.28], ["Al", 4.28, -12.95, -4.33], ["Al", 4.27, -12.93, -1.41], ["Al", 4.39, -10.13, -4.34], ["Al", 4.41, -10.08, -1.42], ["Al", 4.36, -10.04, 1.38], ["Al", 4.35, -10.08, 4.3], ["Al", 4.33, -7.22, -7.13], ["Al", 4.38, -7.15, -4.34], ["Al", 4.39, -7.14, -1.44], ["Al", 4.36, -7.16, 1.45], ["Al", 4.33, -7.22, 4.3], ["Al", 4.26, -4.39, -7.14], ["Al", 4.31, -4.32, -4.31], ["Al", 4.33, -4.3, -1.44], ["Al", 4.34, -4.33, 1.46], ["Al", 7.21, -10.13, -7.13], ["Al", 4.29, -13.02, 1.37], ["Al", 4.34, -1.43, -1.42], ["Al", 4.33, -1.51, 1.53], ["Al", 7.17, -15.78, -4.21], ["Al", 7.23, -13.0, -4.26], ["Al", 7.23, -13.0, -1.45], ["Al", 7.22, -10.1, -4.29], ["Al", 7.23, -10.07, -1.45], ["Al", 7.25, -10.05, 1.36], ["Al", 7.13, -10.13, 4.27], ["Al", 7.24, -7.21, -7.13], ["Al", 7.24, -7.17, -4.32], ["Al", 7.25, -7.16, -1.45], ["Al", 7.26, -7.17, 1.44], ["Al", 7.24, -7.19, 4.3], ["Al", 10.17, -12.91, -4.32], ["Al", 7.24, -4.29, -7.17], ["Al", 7.25, -4.3, -4.31], ["Al", 7.23, -4.31, -1.44], ["Al", 7.24, -4.33, 1.45], ["Al", 10.13, -10.09, -7.14], ["Al", 7.26, -13.04, 1.36], ["Al", 7.13, -1.42, -1.47], ["Al", 7.19, -1.55, 1.55], ["Al", 10.12, -7.23, -7.12], ["Al", 10.14, -15.78, -4.21], ["Al", 10.22, -12.89, -1.37], ["Al", 10.11, -10.1, -4.3], ["Al", 10.1, -10.07, -1.45], ["Al", 10.08, -10.1, 1.4], ["Al", 10.07, -10.15, 4.34], ["Al", 10.1, -7.2, -4.3], ["Al", 10.09, -7.2, -1.45], ["Al", 10.08, -7.22, 1.45], ["Al", 10.08, -7.21, 4.31], ["Al", 13.01, -12.95, -4.31], ["Al", 10.2, -4.35, -7.12], ["Al", 10.13, -4.29, -4.27], ["Al", 10.11, -4.29, -1.42], ["Al", 10.11, -4.29, 1.43], ["Al", 10.13, -4.3, 4.31], ["Al", 10.13, -1.42, -4.31], ["Al", 10.11, -1.4, -1.41], ["Al", 10.13, -1.4, 1.41], ["Al", 13.01, -7.2, -7.13], ["Al", 10.11, 1.4, 1.41], ["Al", 13.03, -12.95, -1.41], ["Al", 13.04, -10.08, -4.29], ["Al", 13.03, -10.08, -1.43], ["Al", 13.0, -10.07, 1.42], ["Al", 13.02, -10.06, 4.2], ["Al", 13.01, -7.23, -4.28], ["Al", 12.91, -7.27, -1.49], ["Al", 12.89, -7.27, 1.44], ["Al", 12.84, -7.25, 4.31], ["Al", 13.05, -7.23, 7.19], ["Al", 13.01, -4.32, -7.13], ["Al", 12.99, -4.3, -4.27], ["Al", 12.95, -4.26, -1.47], ["Al", 12.98, -4.3, 1.46], ["Al", 13.06, -4.31, 4.25], ["Al", 15.9, -10.07, -4.29], ["Al", 13.03, -1.42, -4.29], ["Al", 13.05, -1.4, -1.48], ["Al", 13.06, -1.39, 1.47], ["Al", 12.98, -1.39, 4.38], ["Al", 13.12, 1.54, 1.53], ["Al", 15.83, -4.36, -7.07], ["Al", 15.86, -12.96, -1.39], ["Al", 15.89, -10.07, -1.41], ["Al", 15.91, -10.06, 1.42], ["Al", 1.49, -12.99, 1.34], ["Al", 15.89, -7.2, -4.27], ["Al", 15.89, -7.14, -1.36], ["Al", 1.46, -10.08, -1.46], ["Al", 1.58, -10.05, 1.38], ["Al", 1.43, -10.1, 4.31], ["Al", 15.89, -4.35, -4.26], ["Al", 15.89, -4.35, -1.35], ["Al", 1.48, -7.14, -1.43], ["Al", 1.41, -7.22, 1.36], ["Al", 4.31, -12.97, -7.18], ["Al", 15.9, -1.45, -4.29], ["Al", 1.44, -4.31, -4.33], ["Al", 1.47, -4.25, -1.45], ["Al", 1.52, -4.28, 1.5], ["Al", 1.44, -1.39, -1.41], ["Al", 4.39, -7.25, -9.93], ["Ni", 2.88, -11.53, -8.59], ["Ni", 2.88, -5.88, -11.07], ["Ni", 2.85, -14.36, -5.75], ["Ni", 2.86, -14.4, -2.86], ["Ni", 2.85, -11.5, -5.72], ["Ni", 2.88, -11.52, -2.89], ["Ni", 2.92, -11.48, -0.05], ["Ni", 2.91, -11.54, 2.83], ["Ni", 2.89, -8.68, -8.54], ["Ni", 2.88, -8.67, -5.73], ["Ni", 3.26, -8.66, -2.91], ["Ni", 3.02, -8.6, 0.0], ["Ni", 2.9, -8.67, 2.87], ["Ni", 2.85, -5.81, -8.57], ["Ni", 2.84, -5.82, -5.72], ["Ni", 2.87, -5.69, -2.87], ["Ni", 2.93, -5.76, 0.0], ["Ni", 2.86, -5.79, 2.87], ["Ni", 2.88, -2.91, -5.77], ["Ni", 2.85, -2.8, -2.87], ["Ni", 2.93, -2.83, 0.01], ["Ni", 2.92, 0.03, 0.09], ["Ni", 5.75, -14.45, -5.77], ["Ni", 5.38, -14.41, -2.81], ["Ni", 5.79, -11.61, -5.71], ["Ni", 5.78, -11.53, -2.84], ["Ni", 5.8, -11.58, -0.05], ["Ni", 5.79, -11.57, 2.45], ["Ni", 5.8, -8.66, -8.51], ["Ni", 5.8, -8.64, -5.74], ["Ni", 5.8, -8.61, -2.9], ["Ni", 5.82, -8.55, 0.01], ["Ni", 5.8, -8.58, 2.86], ["Ni", 5.8, -8.59, 5.7], ["Ni", 5.79, -5.79, -8.54], ["Ni", 5.8, -5.71, -5.75], ["Ni", 5.8, -5.72, -2.89], ["Ni", 5.79, -5.73, 0.0], ["Ni", 5.81, -5.75, 2.9], ["Ni", 5.75, -2.92, -5.73], ["Ni", 5.77, -2.91, -2.89], ["Ni", 5.76, -2.95, 0.0], ["Ni", 5.78, -2.96, 2.95], ["Ni", 5.78, 0.04, 0.42], ["Ni", 9.08, -14.31, -2.77], ["Ni", 8.65, -11.56, -5.71], ["Ni", 8.68, -11.5, -2.85], ["Ni", 8.66, -11.56, -0.04], ["Ni", 8.66, -11.54, 2.81], ["Ni", 8.66, -8.68, -5.71], ["Ni", 8.64, -8.65, -2.89], ["Ni", 8.66, -8.61, -0.03], ["Ni", 8.64, -8.72, 2.9], ["Ni", 8.65, -8.63, 5.73], ["Ni", 8.67, -5.8, -8.54], ["Ni", 8.69, -5.71, -5.77], ["Ni", 8.68, -5.74, -2.88], ["Ni", 8.71, -5.74, 0.01], ["Ni", 8.69, -5.74, 2.88], ["Ni", 8.74, -2.88, -5.73], ["Ni", 8.66, -2.82, -2.84], ["Ni", 8.63, -2.87, -0.01], ["Ni", 8.7, -2.86, 2.89], ["Ni", 8.29, -0.04, 0.1], ["Ni", 11.6, -14.39, -2.85], ["Ni", 11.59, -11.5, -5.74], ["Ni", 11.61, -11.48, -2.85], ["Ni", 11.59, -11.49, 0.01], ["Ni", 11.54, -11.52, 2.8], ["Ni", 11.57, -8.66, -5.7], ["Ni", 11.55, -8.67, -2.89], ["Ni", 11.51, -8.67, -0.01], ["Ni", 11.44, -8.73, 2.88], ["Ni", 11.51, -8.64, 5.77], ["Ni", 11.58, -5.8, -8.55], ["Ni", 11.58, -5.78, -5.69], ["Ni", 11.53, -5.76, -2.88], ["Ni", 11.53, -5.76, 0.0], ["Ni", 11.49, -5.74, 2.88], ["Ni", 11.59, -5.76, 5.74], ["Ni", 11.59, -2.86, -5.69], ["Ni", 11.54, -2.8, -2.84], ["Ni", 11.61, -2.87, 0.03], ["Ni", 11.53, -2.83, 2.85], ["Ni", 12.0, 0.14, 0.05], ["Ni", 11.56, 0.02, 2.94], ["Ni", 14.37, -14.43, -2.89], ["Ni", 14.49, -11.54, -2.87], ["Ni", 14.48, -11.52, 0.03], ["Ni", 14.48, -11.48, 2.84], ["Ni", 14.48, -8.66, -5.75], ["Ni", 14.47, -8.62, -2.83], ["Ni", 14.44, -8.66, 0.02], ["Ni", 14.48, -8.62, 2.82], ["Ni", 14.52, -8.58, 5.32], ["Ni", 14.41, -5.76, -5.67], ["Ni", 14.43, -5.77, -2.87], ["Ni", 14.03, -5.81, -0.11], ["Ni", 14.37, -6.16, 3.0], ["Ni", 14.46, -5.72, 5.75], ["Ni", 14.43, -2.87, -5.68], ["Ni", 14.47, -2.9, -2.84], ["Ni", 14.45, -2.78, -0.05], ["Ni", 14.51, -2.5, 2.97], ["Ni", 14.5, 0.05, -0.04], ["Ni", 14.51, 0.02, 2.97]]}, "run_times": ["relaxations with the learned potential PET-MAD, and not DFT, 5 runs (55 to 218 atoms): 29 to 4,751 s each on 4 vCPUs (AMD EPYC, Intel Xeon).", "PBEsol test for moments, in VASP, 4 runs (212 to 218 atoms): 1,659 to 2,805 s each on 32 vCPUs (AMD EPYC, Intel Xeon).", "PBEsol relaxation, in VASP, 4 runs (212 to 218 atoms): 910 to 4,184 s each on 32 vCPUs (AMD EPYC).", "r²SCAN single point with optical matrix elements, in VASP, 6 runs (212 to 218 atoms): 3,134 to 4,909 s each on 32 vCPUs (AMD EPYC).", "PBEsol single point with optical matrix elements, in VASP, 6 runs (212 to 218 atoms): 1,290 to 2,421 s each on 32 vCPUs (AMD EPYC, Intel Xeon).", "LDA single point with optical matrix elements, in VASP, 6 runs (212 to 218 atoms): 933 to 2,278 s each on 32 vCPUs (AMD EPYC, Intel Xeon)."]}